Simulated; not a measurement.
{"formula": "TlMnCl3", "space_group": "Pm-3m", "property": "band gap and magnetic moments under pressure", "method": {"name": "r²SCAN+U+rVV10 (U = 1.7 eV on Mn), from cells of slightly less and more volume with the shape and atoms relaxed, at 0 K", "program": "our DFT code", "known_error": "In our tests of r²SCAN on nine mostly stiff crystals without moments, the gap's dE/d ln V was on average 1.0 eV from the measured one and its dE/dP 7 meV per GPa, though a soft crystal's error per GPa can be many times that, and those tests say nothing of a magnet's slopes."}, "notes": ["The slopes leave out spin–orbit coupling, which can change them.", "The remaining notes are on the crystal's structure and ground state.", "A real form can lie above another if it is made at high pressure or temperature. DFT can also misrank two forms, as r²SCAN puts rutile above anatase, and hcp Co above bcc.", "In our tests on five chlorides and bromides, the gap in r²SCAN with a U was up to 1.5 eV too narrow.", "With spin–orbit coupling a gap in r²SCAN+U+rVV10 is usually too narrow, so it needn't be nearer the real one than the gap without.", "r²SCAN+U+rVV10 can choose the wrong magnetic order, or give one to a crystal that really has none."], "caution": "The crystal's structure or ground state is in some doubt; see the notes after the results.", "structure": {"cell": {"a": 4.989}, "sites": [["Tl", "1a", 0, 0, 0], ["Mn", "1b", 0.5, 0.5, 0.5], ["Cl", "3c", 0, 0.5, 0.5]], "relaxed_in": "r²SCAN+U+rVV10 (U = 1.7 eV on Mn)", "starting_structure": "a calculated one from the Materials Project"}, "values": {"gap_slope_with_pressure_meV_per_GPa": -65.8, "gap_slope_with_log_volume_eV": 2.73, "least_direct_gap_slope_with_log_volume_eV": 2.41, "log_moment_slope_with_log_volume": 0.13, "hydrostatic_bulk_modulus_GPa": 41.4}, "ground_state": {"method": "r²SCAN+U+rVV10", "program": "our DFT code", "energy_above_hull_meV_per_atom": 16, "band_gap_eV": 4.18, "band_gap_with_spin_orbit_eV": 3.85, "magnetic_order": "antiferromagnetic"}, "repeats": [{"of": "a calculation under pressure", "report": ["This is VASP's calculation of the response to pressure, in r²SCAN+U+rVV10, after the crystal was relaxed again.", "Under pressure: with 2% less and more volume (steps of 0.02 in ln V), and the shape and atoms relaxed, in the same magnetic order, the pressure changes by +0.87 and −0.80 GPa, which is a bulk modulus of 41.8 GPa.", "The r²SCAN+U+rVV10 gap changes by −59 meV when squeezed and by +56 meV when stretched, so dE/d ln V is 2.87 eV and dE/dP is −68.7 meV per GPa.", "The least direct gap changes by −52 meV when squeezed and by +49 meV when stretched, so its dE/d ln V is 2.52 eV and its dE/dP is −60.4 meV per GPa.", "The integral of the spin density's size, which is 0.96 μB per atom, changes by −0.26% when squeezed and by +0.25% when stretched, so d ln m/d ln V is 0.13.", "To allow for noise, this repeat takes a kink 1.5 times as large as a first run would. It may leave a strained cell's shape less fully relaxed, and doesn't refine its search for the band edges."], "run_times": {"this_calculation": ["The learned potential PET-OMat, finite-difference Hessian to precondition DFT's relaxation, 4 runs (10 atoms): 1 to 7 s each on 4 vCPUs (Intel Xeon), summing to 10 s."]}}], "notes_on_the_results": {"notes": ["With 2% less and more volume (steps of 0.02 in ln V), and the shape and atoms relaxed, in the same magnetic order, the pressure changes by +0.87 and −0.79 GPa, which is a bulk modulus of 41.4 GPa.", "The r²SCAN+U+rVV10 gap changes by −57 meV when squeezed and by +52 meV when stretched, so dE/d ln V is 2.73 eV and dE/dP is −65.8 meV per GPa.", "The least direct gap changes by −50 meV when squeezed and by +47 meV when stretched, so its dE/d ln V is 2.41 eV and its dE/dP is −58.1 meV per GPa.", "The integral of the spin density's size, which is 0.96 μB per atom, changes by −0.26% when squeezed and by +0.25% when stretched, so d ln m/d ln V is 0.13.", "The remaining notes are on the crystal's structure and ground state.", "The crystal lies 16 meV per atom above another structure of this formula, one from the Materials Project in space group Pnma."]}, "run_times": {"this_property": ["Our DFT code, r²SCAN+U+rVV10 relaxation in a fixed cell, 3 runs (10 atoms, 6×6×6 k-mesh, spin-polarised, 1 step): 7 to 9 s each on 16 vCPUs (AMD EPYC), summing to 24 s.", "Our DFT code, r²SCAN+U+rVV10 single point with band energies, 3 runs (10 atoms, 6×6×6 k-mesh, bands at 8 k-points, spin-polarised): 12 to 15 s each on 4 vCPUs (AMD EPYC), summing to 40 s.", "Together these used 9.1 vCPU-minutes."]}}